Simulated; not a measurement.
{"formula": "La4MgAl", "space_group": "C2/m", "property": "electric field gradients and quadrupole couplings", "method": {"name": "r²SCAN", "program": "dft", "known_error": "In our tests on 74 crystals, none a known magnet or with a U, 83 quadrupole couplings lay typically 10% from the measured ones, but small ones can be far off, and in four salts with nearly degenerate d orbitals Fe's Mössbauer splittings were mostly 1.6 to 3 times too large."}, "notes": ["The gradients are for atoms at rest. Vzz is the tensor's principal value of largest size. A coupling is the size of eQVzz/h, for the isotope's tabulated quadrupole moment Q (Stone, IAEA, INDC(NDS)-0833, 2021). A site's number counts its element's sites in the structure's order.", "The gradients are those of the magnetic state, whose order, uneven filling of the orbitals or slight distortion can give a site a gradient or an asymmetry that the structure's symmetry forbids. Where it makes a site's atoms differ, the largest is given. An NQR line leaves out the hyperfine field of that order, which would split it.", "The remaining notes are on the crystal's structure and ground state.", "r²SCAN can give a metal moments that are too large, or that the real one lacks, and can choose the wrong order."], "caution": "Some of these results are doubtful; see the notes after them.", "values": {"sites": {"La1": {"Vzz_1e21_V_per_m2": 5.67, "asymmetry": 0.13, "isotope": "139La", "quadrupole_coupling_size_MHz": 28.2, "highest_NQR_line_MHz": 6.04}, "La2": {"Vzz_1e21_V_per_m2": 6.93, "asymmetry": 0.04, "isotope": "139La", "quadrupole_coupling_size_MHz": 34.5, "highest_NQR_line_MHz": 7.4}, "Mg": {"Vzz_1e21_V_per_m2": -0.59, "asymmetry": 1.0, "isotope": "25Mg", "quadrupole_coupling_size_MHz": 2.83, "highest_NQR_line_MHz": 0.748}, "Al": {"Vzz_1e21_V_per_m2": 0.44, "asymmetry": 0.3, "Vzz_axis": "along b", "isotope": "27Al", "quadrupole_coupling_size_MHz": 1.55, "highest_NQR_line_MHz": 0.456}}}, "structure": {"cell": {"a": 12.983, "b": 3.978, "c": 7.949, "beta": 107.92}, "sites": [["La", "4i", 0.3509, 0, 0.1844], ["La", "4i", 0.3539, 0, 0.6673], ["Mg", "2a", 0, 0, 0], ["Al", "2c", 0, 0, 0.5]], "relaxed_in": "r²SCAN", "starting_structure": "a calculated one from the Alexandria database"}, "ground_state": {"method": "r²SCAN", "program": "dft", "energy_above_hull_meV_per_atom": 44, "magnetic_order": "ferromagnetic", "kind_of_order_is_decided_in_this_method": false}, "notes_on_the_results": {"notes": ["By Löwdin's projections, Al's p orbital along the axis of Vzz holds 0.67 electrons, and the two across it 0.78 each on average. These counts move charge from anions to cations, so they compare only between sites with like neighbours, and to about 0.03 electron. In our tests an imbalance of under 0.2 electron followed the gradient poorly.", "At La1, La2 and Mg, a coarser mesh of k-points may change the gradient by up to a quarter, or by 0.04 × 10²¹ V/m² where it is small.", "Where the asymmetry is near 1, Vzz's sign and axis say little.", "The remaining notes are on the crystal's structure and ground state.", "The magnetic order is undecided, since the lowest states are too close to rank with confidence."]}, "run_times": {"this_property": ["r²SCAN single point with electric field gradients, 2 runs (6 atoms, spin-polarised): 57 s (972 k-points) and 1.8 min (2,100 k-points) on 16 vCPUs (AMD EPYC).", "r²SCAN single point (6 atoms, 560 k-points, spin-polarised): 44 s on 16 vCPUs (AMD EPYC).", "Together these used 56 vCPU-minutes."]}}